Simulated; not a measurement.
{"formula": "Ti4Pd2Zn", "space_group": "R-3m", "property": "Bader charges", "method": {"name": "r²SCAN, with Bader's analysis of the density", "program": "our DFT code", "known_error": "In our tests on over 100 crystals, our DFT code's and VASP's mean charges of an element differed by 0.01 e in the median, and by about 0.3 e at most, in perchlorates, where our DFT code's match a calculation with all the electrons."}, "notes": ["Sites are numbered by element in the order of the structure's list, and are given only where an element's atoms differ by 0.05 e or more.", "A Bader charge is not an oxidation state: in a salt it's usually smaller, and in an alloy it also counts how the atoms share the space.", "Our own script averages the atoms' charges, and gives any maximum of the density on a bond between two like atoms of a non-metal or metalloid to those atoms.", "Electrons between the atoms, as in an electride, count as an atom's unless the density has a maximum there.", "The remaining notes are on the crystal's structure and ground state.", "r²SCAN can give a metal moments that are too large, or that the real one lacks, and can choose the wrong order."], "values": {"mean_charges_e": {"Ti": 0.74, "Pd": -1.41, "Zn": -0.14}, "charges_of_unlike_sites_e": {"Ti1": 0.62, "Ti2": 0.87}, "mean_basin_volumes_Å3": {"Ti": 12.9, "Pd": 21.4, "Zn": 14.6}}, "structure": {"cell": {"a": 4.407, "c": 19.407}, "sites": [["Ti", "6c", 0, 0, 0.1438], ["Ti", "6c", 0, 0, 0.4256], ["Pd", "6c", 0, 0, 0.2836], ["Zn", "3a", 0, 0, 0]], "relaxed_in": "r²SCAN", "starting_structure": "a calculated one from the Alexandria database"}, "ground_state": {"method": "r²SCAN", "program": "our DFT code", "energy_above_hull_meV_per_atom": 54, "magnetic_order": "antiferromagnetic"}, "run_times": {"this_property": ["Our DFT code, r²SCAN single point with Bader charges (14 atoms, 432 k-points, spin-polarised): 33 s on 16 vCPUs (AMD EPYC)."]}}